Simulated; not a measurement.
{"formula": "Ba2Au6Ge", "space_group": "P-3m1", "property": "electric field gradients and quadrupole couplings", "method": {"name": "r²SCAN", "program": "dft", "known_error": "These runs use's own PAW data, which differ from the ground state's."}, "notes": ["The gradients are for atoms at rest. Vzz is the tensor's principal value of largest size. A coupling is the size of eQVzz/h, for the isotope's tabulated quadrupole moment Q (Stone, IAEA, INDC(NDS)-0833, 2021).", "Spin–orbit coupling is left out, which can move the gradients at and beside Au. In our tests it moved some heavy elements' by next to nothing, and Bi's in Bi₂Se₃ by over half."], "caution": "Some of these results are doubtful; see the notes after them.", "values": {"sites": {"Ba": {"Vzz_1e21_V_per_m2": -3.83, "asymmetry": 0.0, "isotope": "137Ba", "quadrupole_coupling_size_MHz": 21.9, "highest_NQR_line_MHz": 10.9}, "Au": {"Vzz_1e21_V_per_m2": -12.6, "asymmetry": 0.82, "Vzz_axis": "at 29° to its shortest bond (to Ge)", "isotope": "197Au", "quadrupole_coupling_size_MHz": 166, "highest_NQR_line_MHz": 92.0}, "Ge": {"Vzz_1e21_V_per_m2": 3.31, "asymmetry": 0.0, "isotope": "73Ge", "quadrupole_coupling_size_MHz": 15.7, "highest_NQR_line_MHz": 2.61}}}, "structure": {"cell": {"a": 6.398, "c": 5.954}, "sites": [["Ba", "2d", "1/3", "2/3", 0.1648], ["Au", "6i", 0.1792, 0.8208, 0.6802], ["Ge", "1a", 0, 0, 0]], "relaxed_in": "r²SCAN", "starting_structure": "a calculated one from the Alexandria database"}, "ground_state": {"method": "r²SCAN", "program": "dft", "energy_above_hull_meV_per_atom": 107, "magnetic_order": "none"}, "notes_on_the_results": {"notes": ["By Löwdin's projections in the DFT code, Au's d orbitals hold 9.72 electrons, and dxy + dx²−y² − (dxz + dyz)/2 − dz² is +0.01, with z along the axis of Vzz. These counts move charge from anions to cations, so they compare only between sites with like neighbours, and to about 0.03 electron. A positive imbalance makes Vzz more positive, but uneven p orbitals, which aren't counted, often outweigh it.", "The gradient at Au is less sure than the known error says. Those of linear gold(I) were 11 to 38% too small, and those of square-planar gold(III) up to 1.9 mm/s off, most of all where the measured one is near zero.", "At Ba and Ge, a coarser mesh of k-points may change the gradient by up to a quarter, or by 0.04 × 10²¹ V/m² where it is small.", "Where the asymmetry is near 1, Vzz's sign and axis say little."]}, "run_times": {"this_property": ["r²SCAN single point with electric field gradients (9 atoms, 2,250 k-points): 3.2 min on 4 vCPUs (Intel Xeon).", "r²SCAN single point with electric field gradients on a coarser k-mesh as a check (9 atoms, 1,125 k-points): 50 s on 4 vCPUs (Intel Xeon).", "r²SCAN single point (9 atoms, 486 k-points): 20 s on 4 vCPUs (AMD EPYC).", "Together these used 17 vCPU-minutes."]}}